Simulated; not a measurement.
{"formula": "NaLiMnSe2", "space_group": "P3m1", "property": "Bader charges", "method": {"name": "r²SCAN, with Bader's analysis of the density", "program": "our DFT code", "known_error": "In our tests on over 100 crystals, our DFT code's and VASP's mean charges of an element differed by 0.01 e in the median, and by about 0.3 e at most, in perchlorates, where our DFT code's match a calculation with all the electrons."}, "notes": ["Sites are numbered by element in the order of the structure's list, and are given only where an element's atoms differ by 0.05 e or more.", "A Bader charge is not an oxidation state: in a salt it's usually smaller, and in an alloy it also counts how the atoms share the space.", "Our own script averages the atoms' charges, and gives any maximum of the density on a bond between two like atoms of a non-metal or metalloid to those atoms.", "The remaining notes are on the crystal's structure and ground state.", "r²SCAN can choose the wrong magnetic order, or give one to a crystal that really has none."], "caution": "The crystal's structure or ground state is in some doubt; see the notes after the results.", "structure": {"cell": {"a": 4.216, "c": 7.062}, "sites": [["Na", "1a", 0, 0, 0], ["Li", "1b", "1/3", "2/3", 0.3281], ["Mn", "1c", "2/3", "1/3", 0.593], ["Se", "1b", "1/3", "2/3", 0.7143], ["Se", "1c", "2/3", "1/3", 0.2394]], "relaxed_in": "r²SCAN", "starting_structure": "a calculated one, made by putting other elements into a structure from the Materials Project or the Crystallography Open Database and relaxing it with the learned potential PET-OMat"}, "values": {"mean_charges_e": {"Na": 0.86, "Li": 0.87, "Mn": 1.08, "Se": -1.4}, "charges_of_unlike_sites_e": {"Se1": -1.31, "Se2": -1.5}, "mean_basin_volumes_Å3": {"Na": 9.8, "Li": 3.6, "Mn": 15.4, "Se": 40.0}}, "ground_state": {"method": "r²SCAN", "program": "our DFT code", "energy_above_hull_meV_per_atom": 0, "magnetic_order": "antiferromagnetic"}, "notes_on_the_results": {"notes": ["The remaining notes are on the crystal's structure and ground state.", "A non-collinear magnetic order, of which none was calculated, is likely to be lower.", "Without a U, the gap in r²SCAN of a compound with moments on an open d shell can be several times too narrow."]}, "run_times": {"this_property": ["Our DFT code, r²SCAN single point with Bader charges (20 atoms, 144 k-points, spin-polarised): 78 s on 16 vCPUs (Intel Xeon)."]}}